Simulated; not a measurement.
{"formula": "CaMoO4", "space_group": "I4_1/a", "property": "refractive index and optical absorption", "method": {"name": "r²SCAN by independent particles, moved to HSE06's gap, without excitons, local fields, phonons or spin–orbit coupling", "program": "dft", "known_error": "In our tests on 54 crystals with direct gaps over 1.2 eV, it missed the refractive index measured below the gap by 3% on average, while Abbe numbers were about a quarter too high, and absorption near the edge was often only half the measured."}, "notes": ["The onsets share the error of HSE06's gap. In our tests on 35 oxides of early transition metals to which it gave over 4 eV, HSE06's gap was always wider than the measured one, mostly an edge of absorption, by 1.0 eV on average.", "The remaining notes are on the crystal's structure and ground state.", "In a wide-gap oxide of Ti, V, Nb, Ta, Mo or W, the gap in r²SCAN is typically 0 to 15% below the measured edge of absorption, by our tests."], "caution": "The crystal's structure or ground state is in some doubt; see the notes after the results.", "values": {"refractive_index_at_long_wavelengths": 2.06, "electronic_permittivity": 4.23, "refractive_index_at_589_nm": 2.11, "refractive_index_at_589_nm_by_polarisation": {"across c": 2.13, "along c": 2.06}, "birefringence_at_long_wavelengths": 0.061, "birefringence_at_589_nm": 0.066, "abbe_number": 29, "onset_of_direct_absorption_at_1_per_μm_eV": 5.13, "onset_above_band_gap_eV": 0.25, "onset_of_direct_absorption_at_10_per_μm_eV": 5.4, "direct_absorption_at_589_nm_per_μm": 0, "efficiency_of_an_ideal_solar_cell_0.5_μm_thick_by_direct_absorption_percent": 0.0}, "measured": ["The measured refractive index is 1.946, for light of 2,000 nm polarised along c, by minimum deviation in a prism, on a single crystal (Bond, Journal of Applied Physics, 1965).", "The measured refractive index is 1.939, for light of 2,000 nm polarised in the basal plane, by minimum deviation in a prism, on a single crystal (Bond, Journal of Applied Physics, 1965).", "An index that is measured with visible or near-infrared light lies above its long-wavelength limit, and the more so the nearer the light is to the gap.", "Measured: refractive index 1.974 (powellite, tetragonal, at 589 nm).", "Measured: refractive index 1.967 (powellite, at 589 nm, in the basal plane).", "Measured: refractive index 1.984 (at 589 nm, along c).", "Measured: refractive index 1.97 (powellite, at 589 nm, in the basal plane).", "Measured: refractive index 1.978 (powellite, at 589 nm, along c).", "Measured: size of the birefringence 0.011 (powellite, at 589 nm)."], "structure": {"origin_choice": 2, "cell": {"a": 5.226, "c": 11.383}, "sites": [["Ca", "4a", 0, 0.25, 0.125], ["Mo", "4b", 0, 0.25, 0.625], ["O", "16f", 0.1506, 0.0075, 0.7097]], "relaxed_in": "r²SCAN", "starting_structure": "a measured one from the Crystallography Open Database"}, "ground_state": {"method": "r²SCAN", "program": "dft", "energy_above_hull_meV_per_atom": 0, "magnetic_order": "none"}, "notes_on_the_results": {"notes": ["Every transition is moved up by 1.08 eV, which makes the least direct gap 4.88 eV, as in HSE06. That is also its band gap.", "The transition across r²SCAN's least direct gap, at Γ, is forbidden or nearly so: its Kane energy 2|p|²/m is under 0.01 eV. The first transition at that point whose mean Kane energy is 1 eV or more lies 0.74 eV higher.", "Some polarisation reaches 1 per μm at 5.09 eV, and at 5.24 eV all of them do, a spread of 0.16 eV. By axis, it is first reached at 5.09 eV across c and 5.24 eV along c.", "Up to 12 eV, the mean ε₂, smoothed, has peaks of 6.7 at 6.1 eV and 7.3 at 9.0 eV.", "The remaining notes are on the crystal's structure and ground state.", "Learned potentials relaxed some other structures of this formula and put them higher, and DFT didn't calculate them, so one may still be lower."]}, "run_times": {"this_property": ["HSE06 single point (12 atoms, 32 k-points): 10 s on 16 vCPUs (Intel Xeon).", "r²SCAN single point with independent-particle optics, 2 runs (12 atoms, 128 k-points): 10 s (1 k-point for the optics, 41 empty bands) and 1.8 min (55 empty bands) on 4 vCPUs (Intel Xeon).", "Together these used 10 vCPU-minutes."]}}